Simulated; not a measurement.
{"formula": "Pd2TaAl", "space_group": "P4/mmm", "property": "relaxed structure and formation energy", "method": {"name": "r²SCAN", "program": "dft", "known_error": "On alloys and other crystals with few anions or none in our tests, it missed measured formation enthalpies by 0.05 eV per atom and volumes by 1.5% on average. Its competing phases and elements may have used any of our builds. Put on one zero, their energies agreed within 0.13 meV per atom in nine of ten, but about one magnetic run in fifty ended in another state."}, "notes": ["A learned potential took the relaxation's first steps, and DFT finished it. No distortion of lower symmetry was looked for, except any that an order of spins or orbitals brings, so the crystal may be unstable against one.", "The values with spin–orbit coupling rest on a further run, with no atom moved. All the others leave it out.", "The hull is built from a list of measured and predicted phases of these elements, in the same method. Most of those were relaxed by a learned potential and then loosely by DFT, which in a few left the potential's cell as it was.", "In our tests the cohesive energies of 22 transition metals missed by 0.4 eV per atom on average, and a compound carries its elements' errors in proportion.", "The states at the Fermi level are averaged over about 0.1 eV."], "values": {"formation_energy_eV_per_atom": -0.586, "energy_above_hull_meV_per_atom": 64, "cohesive_energy_eV_per_atom": 5.52, "band_gap_eV": 0.0, "states_at_fermi_level_per_eV_per_atom": 0.55, "unenhanced_sommerfeld_coefficient_mJ_per_K2_per_mol_of_atoms": 1.3, "density_g_per_cm3": 11.6, "volume_Å3_per_atom": 15.06, "magnetic_order": "none", "formation_energy_with_spin_orbit_eV_per_atom": -0.583, "band_gap_with_spin_orbit_eV": 0.0, "states_at_fermi_level_with_spin_orbit_per_eV_per_atom": 0.55, "dimensions_of_bonding": 3, "is_polar": false, "nearest_neighbours_Å": {"Pd–Al": 2.6, "Pd–Ta": 2.86}, "neighbours": {"Pd": "4 Al at 2.60 Å, 4 Ta at 2.86 Å and 4 Pd at 2.89 Å", "Ta": "8 Pd at 2.86 Å and 4 Ta at 2.89 Å [cuboctahedron]", "Al": "8 Pd at 2.60 Å and 4 Al at 2.89 Å [distorted cuboctahedron]"}, "shortest_distances_of_other_pairs_Å": {"Ta–Al": 3.62}, "lowest_mixture_of_other_formulas": [{"formula": "PdAl", "space_group": "P2_13", "share_of_atoms": 0.5, "formation_energy_eV_per_atom": -0.926, "structure_is_from": "the Materials Project"}, {"formula": "TaPd", "space_group": "P4/nmm", "share_of_atoms": 0.5, "formation_energy_eV_per_atom": -0.374, "structure_is_from": "the Materials Project"}], "energy_above_that_mixture_meV_per_atom": 64}, "structure": {"cell": {"a": 2.886, "c": 7.234}, "sites": [["Pd", "2g", 0, 0, 0.2779], ["Ta", "1c", 0.5, 0.5, 0], ["Al", "1d", 0.5, 0.5, 0.5]], "relaxed_in": "r²SCAN", "before_relaxation": {"source": "a calculated one from the Alexandria database", "space_group": "P4/mmm", "cell": {"a": 2.891, "c": 7.378}, "sites": [["Pd", "2g", 0, 0, 0.2758], ["Ta", "1c", 0.5, 0.5, 0], ["Al", "1d", 0.5, 0.5, 0.5]]}}, "notes_on_the_results": {"notes": ["The formation energy is relative to fcc Pd (ferromagnetic in r²SCAN, unlike the real metal; the moments lower that metal by about 10 meV per Pd atom), bcc Ta and fcc Al.", "Another structure of this formula, one built by analogy in space group Fm-3m, lies 112 meV per atom above the crystal.", "No lower state came from starting with parallel or opposed spins."]}, "run_times": {"relaxation_and_ground_state": ["The learned potential PET-MAD, first guess at the structure, which DFT may not use (4 atoms): 13 s on 4 vCPUs (AMD EPYC).", "r²SCAN single point, 9 runs: from 5 s (4 atoms, 144 k-points, spin-polarised) to 12 s (8 atoms, 288 k-points, spin-polarised, light settings) on 4 vCPUs (AMD EPYC), summing to 76 s.", "r²SCAN relaxation (4 atoms, 600 k-points, 4 steps): 7 s on 4 vCPUs (AMD EPYC).", "r²SCAN relaxation (4 atoms, 3,468 k-points, 5 steps): 11 s on 16 vCPUs (AMD EPYC).", "r²SCAN single point with band energies (4 atoms, 726 k-points, bands at 329 k-points): 7 s on 4 vCPUs (AMD EPYC).", "r²SCAN single point with density of states (4 atoms, 2,250 k-points): 22 s on 4 vCPUs (AMD EPYC).", "r²SCAN+SOC single point with density of states (4 atoms, 2,250 k-points): 16 s on 16 vCPUs (AMD EPYC).", "Together these used 16 vCPU-minutes."]}}